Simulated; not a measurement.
{"series": "Ions by the loss of Cl from CF2ClX, in the gas", "what_changes": "the ligand X", "about": "These values are gathered from the members' own records, and the series may have further members that aren't given here. A pair of members is compared in the methods that have both. The methods disagree on it if two put it in opposite orders, each by more than any stated margin, and it's otherwise too close to tell if one is within that margin. Signs are counted likewise. A percentage is null where the mean size is within the margin. Agreement between methods doesn't show that they're right.", "quantities": [{"quantity": "the threshold at 0 K of dissociative attachment, with the electron on what is lost, in eV", "methods_and_checks": ["A threshold is the least energy that an electron has to bring for the parts at rest, with no barrier or resonance calculated, and a negative one means that the step gives out energy. Single points in PySCF, in a triple-zeta basis with diffuse functions (quadruple zeta for CCSD(T)), on ωB97X-D3(BJ) structures, with a shared spin–orbit shift and, unless the value is vertical, zero-point energy. A member may never have been made. Each ion has the lowest form that any start reached. Other isomers weren't searched for, and may lie lower. Thresholds of attachment aren't checked against measurements."], "members": [{"member": "e⁻ + CHF2Cl → CHF2 + Cl⁻ (X = H)", "ωB97M-V": 0.12, "PBE0-D3(BJ)": 0.09, "r²SCAN-D4": -0.02, "B2GP-PLYP-D3(BJ)": 0.02, "CCSD(T)": 0.12}, {"member": "e⁻ + CF2ClBr → CF2Br + Cl⁻ (X = Br)", "ωB97M-V": -0.1, "PBE0-D3(BJ)": -0.18, "r²SCAN-D4": -0.28, "B2GP-PLYP-D3(BJ)": -0.2, "CCSD(T)": -0.11}, {"member": "e⁻ + CF2ClI → CF2I + Cl⁻ (X = I)", "ωB97M-V": -0.16, "PBE0-D3(BJ)": -0.23, "r²SCAN-D4": -0.34, "B2GP-PLYP-D3(BJ)": -0.24, "CCSD(T)": -0.17}], "agreement": {"margin": 0.05, "all methods": {"on_each_member's_sign": {"agree": 2, "disagree": 0, "too_close_to_tell": 1}, "on_each_pair's_order": {"agree": 2, "disagree": 0, "too_close_to_tell": 1}}, "PBE0-D3(BJ) against ωB97M-V": {"on_each_member's_sign": {"agree": 3, "disagree": 0}, "on_each_pair's_order": {"agree": 2, "disagree": 0, "too_close_to_tell": 1}, "mean_difference": -0.06, "mean_absolute_difference_as_percent_of_the_mean_size": 47.4, "mean_absolute_difference_in_changes_between_members_as_percent_of_their_mean_size": 17.9}, "r²SCAN-D4 against ωB97M-V": {"on_each_member's_sign": {"agree": 2, "disagree": 0, "too_close_to_tell": 1}, "on_each_pair's_order": {"agree": 3, "disagree": 0}, "mean_difference": -0.167, "mean_absolute_difference_as_percent_of_the_mean_size": 131.6, "mean_absolute_difference_in_changes_between_members_as_percent_of_their_mean_size": 14.3}, "B2GP-PLYP-D3(BJ) against ωB97M-V": {"on_each_member's_sign": {"agree": 2, "disagree": 0, "too_close_to_tell": 1}, "on_each_pair's_order": {"agree": 2, "disagree": 0, "too_close_to_tell": 1}, "mean_difference": -0.0933, "mean_absolute_difference_as_percent_of_the_mean_size": 73.7, "mean_absolute_difference_in_changes_between_members_as_percent_of_their_mean_size": 7.1}, "CCSD(T) against ωB97M-V": {"on_each_member's_sign": {"agree": 3, "disagree": 0}, "on_each_pair's_order": {"agree": 3, "disagree": 0}, "mean_difference": -0.00667, "mean_absolute_difference_as_percent_of_the_mean_size": 5.3, "mean_absolute_difference_in_changes_between_members_as_percent_of_their_mean_size": 3.6}}}, {"quantity": "the threshold at 0 K of dissociative ionisation, in eV", "methods_and_checks": ["A threshold is the least energy that an electron has to bring for the parts at rest, with no barrier or resonance calculated, and a negative one means that the step gives out energy. Single points in PySCF, in a triple-zeta basis with diffuse functions (quadruple zeta for CCSD(T)), on ωB97X-D3(BJ) structures, with a shared spin–orbit shift and, unless the value is vertical, zero-point energy. A member may never have been made. Each ion has the lowest form that any start reached. Other isomers weren't searched for, and may lie lower. The check that follows covers only the members that are marked as within it. On 16 measured thresholds of dissociative ionisation (of halomethanes, three hydrides and three carbonyls), ωB97M-V is off by a mean of 0.25 eV (2.1%), which passes the limit of 3% that was set beforehand, as do its trends."], "members": [{"member": "e⁻ + CHF2Cl → CHF2⁺ + Cl + 2 e⁻ (X = H)", "note": "It's within the check.", "ωB97M-V": 12.3, "PBE0-D3(BJ)": 12.39, "r²SCAN-D4": 12.38, "B2GP-PLYP-D3(BJ)": 12.24, "CCSD(T)": 12.32}, {"member": "e⁻ + CF2ClBr → CF2Br⁺ + Cl + 2 e⁻ (X = Br)", "note": "It's within the check.", "ωB97M-V": 11.75, "PBE0-D3(BJ)": 11.75, "r²SCAN-D4": 11.72, "B2GP-PLYP-D3(BJ)": 11.67, "CCSD(T)": 11.78}, {"member": "e⁻ + CF2ClI → CF2I⁺ + Cl + 2 e⁻ (X = I)", "note": "It's within the check.", "ωB97M-V": 11.45, "PBE0-D3(BJ)": 11.44, "r²SCAN-D4": 11.4, "B2GP-PLYP-D3(BJ)": 11.35, "CCSD(T)": 11.43}], "agreement": {"margin": 0.05, "all methods": {"on_each_member's_sign": {"agree": 3, "disagree": 0}, "on_each_pair's_order": {"agree": 3, "disagree": 0}}, "PBE0-D3(BJ) against ωB97M-V": {"on_each_member's_sign": {"agree": 3, "disagree": 0}, "on_each_pair's_order": {"agree": 3, "disagree": 0}, "mean_difference": 0.0267, "mean_absolute_difference_as_percent_of_the_mean_size": 0.3, "mean_absolute_difference_in_changes_between_members_as_percent_of_their_mean_size": 11.8}, "r²SCAN-D4 against ωB97M-V": {"on_each_member's_sign": {"agree": 3, "disagree": 0}, "on_each_pair's_order": {"agree": 3, "disagree": 0}, "mean_difference": 0.0, "mean_absolute_difference_as_percent_of_the_mean_size": 0.5, "mean_absolute_difference_in_changes_between_members_as_percent_of_their_mean_size": 15.3}, "B2GP-PLYP-D3(BJ) against ωB97M-V": {"on_each_member's_sign": {"agree": 3, "disagree": 0}, "on_each_pair's_order": {"agree": 3, "disagree": 0}, "mean_difference": -0.08, "mean_absolute_difference_as_percent_of_the_mean_size": 0.7, "mean_absolute_difference_in_changes_between_members_as_percent_of_their_mean_size": 4.7}, "CCSD(T) against ωB97M-V": {"on_each_member's_sign": {"agree": 3, "disagree": 0}, "on_each_pair's_order": {"agree": 3, "disagree": 0}, "mean_difference": 0.01, "mean_absolute_difference_as_percent_of_the_mean_size": 0.2, "mean_absolute_difference_in_changes_between_members_as_percent_of_their_mean_size": 5.9}}}, {"quantity": "the threshold at 0 K of dissociative attachment, with the electron on what remains, in eV", "methods_and_checks": ["A threshold is the least energy that an electron has to bring for the parts at rest, with no barrier or resonance calculated, and a negative one means that the step gives out energy. Single points in PySCF, in a triple-zeta basis with diffuse functions (quadruple zeta for CCSD(T)), on ωB97X-D3(BJ) structures, with a shared spin–orbit shift and, unless the value is vertical, zero-point energy. A member may never have been made. Each ion has the lowest form that any start reached. Other isomers weren't searched for, and may lie lower. Thresholds of attachment aren't checked against measurements."], "members": [{"member": "e⁻ + CHF2Cl → CHF2⁻ + Cl (X = H)", "ωB97M-V": 2.96, "PBE0-D3(BJ)": 3.13, "r²SCAN-D4": 3.08, "B2GP-PLYP-D3(BJ)": 2.93, "CCSD(T)": 2.94}, {"member": "e⁻ + CF2ClBr → CF2Br⁻ + Cl (X = Br)", "ωB97M-V": 1.15, "PBE0-D3(BJ)": 1.3, "r²SCAN-D4": 1.17, "B2GP-PLYP-D3(BJ)": 1.12, "CCSD(T)": 1.12}, {"member": "e⁻ + CF2ClI → CF2I⁻ + Cl (X = I)", "ωB97M-V": 0.88, "PBE0-D3(BJ)": 1.04, "r²SCAN-D4": 0.93, "B2GP-PLYP-D3(BJ)": 0.89, "CCSD(T)": 0.86}], "agreement": {"margin": 0.05, "all methods": {"on_each_member's_sign": {"agree": 3, "disagree": 0}, "on_each_pair's_order": {"agree": 3, "disagree": 0}}, "PBE0-D3(BJ) against ωB97M-V": {"on_each_member's_sign": {"agree": 3, "disagree": 0}, "on_each_pair's_order": {"agree": 3, "disagree": 0}, "mean_difference": 0.16, "mean_absolute_difference_as_percent_of_the_mean_size": 9.6, "mean_absolute_difference_in_changes_between_members_as_percent_of_their_mean_size": 1.0}, "r²SCAN-D4 against ωB97M-V": {"on_each_member's_sign": {"agree": 3, "disagree": 0}, "on_each_pair's_order": {"agree": 3, "disagree": 0}, "mean_difference": 0.0633, "mean_absolute_difference_as_percent_of_the_mean_size": 3.8, "mean_absolute_difference_in_changes_between_members_as_percent_of_their_mean_size": 4.8}, "B2GP-PLYP-D3(BJ) against ωB97M-V": {"on_each_member's_sign": {"agree": 3, "disagree": 0}, "on_each_pair's_order": {"agree": 3, "disagree": 0}, "mean_difference": -0.0167, "mean_absolute_difference_as_percent_of_the_mean_size": 1.4, "mean_absolute_difference_in_changes_between_members_as_percent_of_their_mean_size": 1.9}, "CCSD(T) against ωB97M-V": {"on_each_member's_sign": {"agree": 3, "disagree": 0}, "on_each_pair's_order": {"agree": 3, "disagree": 0}, "mean_difference": -0.0233, "mean_absolute_difference_as_percent_of_the_mean_size": 1.4, "mean_absolute_difference_in_changes_between_members_as_percent_of_their_mean_size": 0.5}}}]}